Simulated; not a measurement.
{"material": "amorphous SiO₂/largely crystalline HfO₂ with an oxide layer of 75% Sr and 25% Sc", "family": "dipole layers between amorphous silica and largely crystalline hafnia", "design": {"dopant": "Sc", "codopant": "Sr", "share": 75}, "added_cations_1e14_per_cm2": {"Sc": 1.81, "Sr": 5.44}, "method": "Learned potentials made this structure. NEP89 quenched the two films, and PET-MAD relaxed them, and then, with every mass set to 25 u, melted the middle of the stack at 5000 K, held it at 3200 K for 4.5 ps, cooled it to 1400 K in 9 ps and then to 100 K, and relaxed it. r²SCAN at 500 eV (PAW, Γ point, dipole correction) then relaxed it for up to 12 steps, towards 0.12 eV/Å. Atoms tagged 0 stayed where the potentials put them, and those tagged 2 moved as one body. The undoped stacks' and crystalline oxides' values were calculated beforehand in the DFT code, with the same PAW files. A threshold shift is the vacuum step of a blank, which is the same stack with a layer of HfO₂, less this stack's.", "check_against_measurements": "This method missed its check: for six elements, differences between mean shifts were 0.32 V off, where 0.25 was allowed and predicting no change gives 0.44. That supports a large change's direction, and not its size. The other quantities are unchecked. Measured with Sc alone, in other stacks: −0.05 V for a whole film of its oxide, with fixed charge taken out (Adachi et al., ECS Transactions 11(4), 157, 2007). Measured with Sr alone, in other stacks: the most negative of five caps of unknown dose (Kirsch et al., Applied Physics Letters, 2008), whose shifts were 0.25 to 0.6 V in size (Sivasubramani et al., VLSI Symposium 2007).", "limits": "There is no silicon channel, gate metal or fixed charge, and the layer was put at the interface by hand. The potentials have no explicit long-range electrostatics. PET-MAD's energies favour large dipoles more than r²SCAN's do, so it probably exaggerates differences between layers. The slab's free faces can set its gap. The melt's height is fixed by an assumed volume for each oxide, which the added thickness mostly repeats.", "note": "This is one small glass. Its step scatters from glass to glass by 0.6 to 1.2 V, depending on the layer, so only the mean of many is a prediction. A state's shares are as the DFT code divides it among the atoms, and another division would give other shares.", "zero_of_the_shifts": "The blank only adds HfO₂ to HfO₂, which should shift nothing, yet its vacuum step lies 0.26 ± 0.05 V from that of the stack with no layer, for an unknown cause. So the zero of these shifts is unsure by about that much, and those from the blank were mostly more negative than the measured ones.", "threshold_shift_of_all_cells_V": {"mean": -0.955, "standard_error": 0.077, "cells": 127, "mean_from_the_stack_with_no_layer": -0.691}, "r2SCAN": {"vacuum_step_hafnia_less_silica_eV": 0.935, "slab_gap_eV": 3.276, "highest_filled_state_shares": {"O": 0.95, "Si": 0.0, "Hf": 0.05, "Sr": 0.0, "Sc": 0.0}, "lowest_empty_state_shares": {"O": 0.55, "Si": 0.15, "Hf": 0.02, "Sr": 0.03, "Sc": 0.25}, "threshold_shift_V": -2.08, "largest_force_left_eV_per_angstrom": 0.144, "dopants": {"Sc": {"effective_coordination_number": 4.16, "oxygen_bond_angstrom": 2.059, "share_of_its_oxygens_on_Si": 0.67, "share_of_its_oxygens_on_Hf": 0.56}, "Sr": {"effective_coordination_number": 5.16, "oxygen_bond_angstrom": 2.521, "share_of_its_oxygens_on_Si": 0.6, "share_of_its_oxygens_on_Hf": 0.6}}, "Si_O_Si_bridges": 39, "oxygens_on_one_Si": 18, "O_O_bonds": 0}, "structure_from_the_learned_potentials": {"cell_angstrom": [10.5, 10.5, 29.0], "elements": "O O O O O O O O O Si O O Si Si O Si Si Si O O O O O O O Si O O O O O Si O O O O O O O O O O Si Si Si O Si O O O Si O O O Si Si O O Si Si Si O Si O Si Si O O Si O Si Si O Hf O O Hf Hf Hf O O Hf Hf O O O O Hf O O O O Hf Hf Hf Hf Hf O O O O Hf Hf O O O Hf O Hf O O O Hf Hf O O Hf O O Hf O Hf O O O Hf Hf O O O O O O Hf O O O O O O O O O O Sr O Sr O O Sr O Sr O Sr Sc O O Sr O O Sc", "tags": "01101110110101000101001000100111001000011100110111111101000100000100111121112212122111121122111111222112222212221121222222121221111122122212111111111111111111111", "positions_angstrom": [[2.528, 2.356, 7.759], [2.602, 7.691, 10.935], [0.817, 2.461, 10.108], [9.384, 2.866, 5.486], [4.933, 1.927, 10.61], [9.166, 4.113, 12.653], [1.648, 5.356, 14.486], [5.701, 1.542, 8.144], [7.501, 2.594, 10.192], [2.494, 8.53, 9.596], [9.777, 0.232, 5.756], [1.319, 9.652, 9.486], [1.121, 2.605, 8.533], [4.162, 2.696, 11.843], [4.651, 5.591, 5.216], [5.046, 5.304, 8.371], [5.757, 1.38, 6.531], [10.228, 9.326, 9.598], [10.267, 6.33, 7.572], [9.612, 7.335, 13.4], [6.161, 8.542, 7.874], [0.676, 4.146, 8.376], [5.7, 6.896, 12.478], [8.3, 8.687, 6.204], [2.06, 7.514, 8.357], [2.782, 2.344, 6.14], [7.508, 8.818, 12.849], [6.246, 7.569, 5.431], [6.214, 5.723, 7.339], [9.685, 10.068, 10.919], [5.346, 2.826, 13.004], [9.556, 6.508, 10.829], [2.756, 3.814, 5.452], [6.211, 10.37, 6.057], [6.869, 0.435, 14.785], [10.495, 1.789, 7.692], [9.468, 9.701, 8.21], [2.093, 6.323, 6.047], [4.251, 1.66, 5.918], [3.965, 9.112, 9.185], [2.974, 1.844, 12.514], [6.261, 8.563, 10.482], [6.706, 8.83, 6.377], [8.045, 3.649, 6.073], [6.82, 7.804, 11.813], [5.029, 2.368, 15.531], [3.29, 5.213, 6.035], [9.887, 1.613, 12.42], [4.366, 4.829, 14.66], [4.849, 6.621, 9.306], [5.355, 3.578, 14.479], [5.595, 4.046, 9.22], [1.433, 10.266, 12.422], [9.27, 5.159, 9.849], [1.117, 7.121, 7.086], [2.501, 0.561, 13.392], [1.428, 1.684, 5.492], [7.371, 4.934, 5.244], [9.78, 4.975, 8.338], [4.304, 8.121, 16.802], [6.162, 5.963, 5.733], [6.855, 2.518, 6.096], [9.676, 9.382, 6.64], [8.59, 4.231, 7.512], [10.389, 1.69, 6.06], [5.324, 8.231, 9.208], [3.717, 4.89, 7.565], [0.492, 8.458, 6.394], [10.339, 0.08, 12.324], [9.983, 7.742, 9.888], [6.021, 2.446, 9.502], [8.756, 8.589, 13.889], [3.477, 9.055, 23.784], [5.383, 2.941, 17.532], [3.769, 10.135, 13.805], [5.588, 8.814, 16.047], [1.728, 2.654, 23.353], [1.729, 7.903, 23.351], [10.32, 5.502, 13.728], [6.98, 6.614, 23.72], [8.274, 8.423, 15.429], [3.477, 5.239, 22.253], [5.228, 7.902, 23.352], [3.719, 3.99, 17.27], [0.179, 0.04, 20.134], [8.694, 10.06, 18.15], [0.466, 8.651, 16.135], [10.482, 10.49, 22.253], [3.342, 7.403, 15.657], [3.518, 9.326, 17.573], [10.476, 3.805, 23.777], [5.227, 9.37, 21.964], [1.906, 9.513, 19.156], [5.28, 0.026, 19.23], [5.007, 6.81, 19.655], [2.978, 5.417, 16.048], [8.915, 0.89, 19.611], [8.791, 6.27, 17.997], [10.479, 6.615, 23.72], [3.48, 1.365, 23.726], [1.729, 4.119, 21.962], [10.398, 6.957, 17.033], [8.437, 4.73, 19.218], [8.731, 9.374, 21.96], [1.73, 1.392, 21.772], [8.732, 6.644, 21.766], [8.728, 2.652, 23.346], [10.479, 9.057, 23.778], [0.583, 0.091, 16.166], [6.976, 3.803, 23.773], [5.225, 1.39, 21.766], [6.98, 1.364, 23.717], [7.685, 10.098, 16.485], [1.694, 6.296, 19.635], [5.228, 6.642, 21.768], [9.27, 0.849, 16.001], [5.227, 2.653, 23.347], [8.728, 4.122, 21.958], [8.734, 1.394, 21.764], [10.478, 5.238, 22.251], [1.731, 6.641, 21.768], [6.979, 10.487, 22.251], [7.017, 0.349, 20.143], [3.478, 3.806, 23.779], [4.702, 2.06, 19.087], [6.977, 5.239, 22.251], [3.478, 10.488, 22.257], [10.489, 5.204, 20.059], [1.442, 0.538, 17.861], [4.75, 6.69, 17.545], [6.793, 5.474, 20.089], [3.394, 0.027, 20.103], [1.731, 9.367, 21.96], [8.73, 7.905, 23.348], [6.019, 0.651, 17.348], [3.478, 6.614, 23.723], [10.479, 1.364, 23.723], [5.226, 4.12, 21.957], [3.418, 5.25, 20.056], [6.979, 9.055, 23.777], [6.951, 4.118, 17.74], [5.741, 8.556, 19.219], [6.858, 4.145, 14.556], [1.502, 5.798, 17.511], [2.249, 5.382, 10.267], [9.603, 5.722, 15.55], [6.582, 4.721, 11.868], [1.699, 0.948, 14.747], [9.011, 2.776, 19.092], [2.43, 2.539, 19.636], [3.821, 4.191, 11.44], [8.389, 2.227, 14.285], [9.685, 9.909, 13.659], [3.506, 7.642, 13.218], [5.067, 0.249, 15.321], [0.671, 7.898, 18.826], [8.012, 6.738, 11.314], [7.099, 6.07, 16.162], [0.316, 5.97, 11.662], [3.125, 7.791, 19.714], [9.47, 2.91, 11.022]]}, "structure_after_r2SCAN": {"cell_angstrom": [10.5, 10.5, 29.0], "elements": "O O O O O O O O O Si O O Si Si O Si Si Si O O O O O O O Si O O O O O Si O O O O O O O O O O Si Si Si O Si O O O Si O O O Si Si O O Si Si Si O Si O Si Si O O Si O Si Si O Hf O O Hf Hf Hf O O Hf Hf O O O O Hf O O O O Hf Hf Hf Hf Hf O O O O Hf Hf O O O Hf O Hf O O O Hf Hf O O Hf O O Hf O Hf O O O Hf Hf O O O O O O Hf O O O O O O O O O O Sr O Sr O O Sr O Sr O Sr Sc O O Sr O O Sc", "tags": "01101110110101000101001000100111001000011100110111111101000100000100111121112212122111121122111111222112222212221121222222121221111122122212111111111111111111111", "positions_angstrom": [[2.528, 2.356, 7.759], [2.586, 7.784, 10.914], [0.722, 2.404, 10.079], [9.384, 2.866, 5.486], [4.854, 1.911, 10.602], [9.013, 4.054, 12.592], [1.425, 5.363, 14.502], [5.701, 1.542, 8.144], [7.434, 2.555, 10.213], [2.471, 8.595, 9.566], [9.777, 0.232, 5.756], [1.269, 9.683, 9.468], [1.121, 2.605, 8.533], [3.859, 2.657, 11.701], [4.651, 5.591, 5.216], [5.046, 5.304, 8.371], [5.757, 1.38, 6.531], [10.185, 9.328, 9.616], [10.267, 6.33, 7.572], [9.398, 7.264, 13.363], [6.161, 8.542, 7.874], [0.676, 4.146, 8.376], [5.58, 6.754, 12.382], [8.3, 8.687, 6.204], [2.06, 7.514, 8.357], [2.782, 2.344, 6.14], [7.291, 8.718, 12.889], [6.246, 7.569, 5.431], [6.214, 5.723, 7.339], [9.539, 10.072, 10.887], [4.894, 3.09, 12.903], [9.469, 6.52, 10.844], [2.756, 3.814, 5.452], [6.211, 10.37, 6.057], [6.493, 0.464, 14.785], [10.495, 1.789, 7.692], [9.468, 9.701, 8.21], [2.093, 6.323, 6.047], [4.251, 1.66, 5.918], [3.929, 9.157, 9.097], [2.769, 1.699, 12.4], [6.143, 8.574, 10.495], [6.706, 8.83, 6.377], [8.045, 3.649, 6.073], [6.68, 7.731, 11.784], [4.555, 2.422, 15.395], [3.29, 5.213, 6.035], [9.708, 1.552, 12.486], [4.189, 5.018, 14.815], [4.808, 6.644, 9.256], [4.998, 3.672, 14.434], [5.583, 4.049, 9.23], [1.208, 10.156, 12.413], [9.254, 5.18, 9.83], [1.117, 7.121, 7.086], [2.29, 0.471, 13.352], [1.428, 1.684, 5.492], [7.371, 4.934, 5.244], [9.78, 4.975, 8.338], [4.004, 8.18, 16.692], [6.162, 5.963, 5.733], [6.855, 2.518, 6.096], [9.676, 9.382, 6.64], [8.59, 4.231, 7.512], [10.389, 1.69, 6.06], [5.271, 8.248, 9.183], [3.717, 4.89, 7.565], [0.492, 8.458, 6.394], [10.132, 0.015, 12.348], [9.974, 7.739, 9.907], [5.956, 2.433, 9.522], [8.55, 8.493, 13.914], [2.608, 9.069, 23.748], [4.811, 2.886, 17.445], [3.554, 10.056, 13.761], [5.444, 8.651, 16.037], [0.859, 2.668, 23.317], [0.86, 7.917, 23.315], [10.128, 5.439, 13.727], [6.111, 6.628, 23.684], [8.056, 8.297, 15.448], [2.608, 5.253, 22.217], [4.359, 7.916, 23.316], [3.162, 3.982, 17.216], [-0.735, 0.051, 20.134], [7.93, 10.014, 18.209], [0.144, 8.502, 15.994], [9.613, 10.504, 22.216], [3.008, 7.552, 15.55], [3.433, 9.583, 17.278], [9.607, 3.819, 23.741], [4.358, 9.384, 21.928], [0.901, 9.507, 19.442], [4.438, -0.064, 19.041], [4.239, 6.784, 19.643], [2.608, 5.555, 16.155], [7.977, 0.922, 19.612], [8.142, 6.215, 17.851], [9.61, 6.629, 23.684], [2.61, 1.379, 23.69], [0.86, 4.133, 21.926], [9.789, 6.945, 16.925], [7.677, 4.787, 19.177], [7.862, 9.388, 21.924], [0.861, 1.406, 21.736], [7.862, 6.658, 21.729], [7.859, 2.666, 23.31], [9.61, 9.071, 23.741], [0.298, -0.082, 16.065], [6.106, 3.817, 23.737], [4.356, 1.404, 21.73], [6.11, 1.378, 23.68], [7.232, 9.986, 16.442], [0.896, 6.292, 19.579], [4.359, 6.656, 21.732], [8.965, 0.608, 16.001], [4.358, 2.667, 23.311], [7.859, 4.136, 21.922], [7.865, 1.408, 21.728], [9.609, 5.252, 22.215], [0.862, 6.655, 21.732], [6.11, 10.501, 22.215], [6.126, 0.333, 20.09], [2.609, 3.82, 23.743], [4.004, 1.98, 18.94], [6.108, 5.253, 22.215], [2.609, 10.502, 22.221], [9.672, 5.215, 20.006], [0.854, 0.255, 17.888], [4.129, 6.706, 17.495], [5.969, 5.497, 20.014], [2.594, 0.0, 20.043], [0.862, 9.381, 21.924], [7.861, 7.919, 23.312], [5.564, 0.728, 17.258], [2.609, 6.628, 23.687], [9.61, 1.378, 23.687], [4.357, 4.134, 21.921], [2.587, 5.23, 20.022], [6.11, 9.069, 23.74], [6.272, 4.161, 17.64], [4.992, 8.494, 19.274], [6.57, 4.053, 14.448], [0.95, 5.868, 17.45], [2.054, 5.557, 10.185], [9.226, 5.581, 15.45], [6.598, 4.6, 11.908], [1.487, 0.871, 14.709], [8.121, 2.797, 19.071], [1.886, 2.606, 19.698], [3.336, 4.008, 11.086], [8.159, 2.179, 14.39], [9.453, 9.829, 13.657], [3.397, 7.568, 13.207], [4.674, 0.299, 15.366], [-0.171, 7.878, 18.765], [7.898, 6.73, 11.223], [6.553, 6.038, 16.019], [0.208, 5.975, 11.699], [2.283, 7.815, 19.616], [9.404, 2.815, 11.028]]}, "run_times": ["melt and quench of 2 cells with the learned potential PET-MAD, 64 runs (161 atoms): 1,983 to 5,101 s each on 4 vCPUs (AMD EPYC, Intel Xeon).", "r²SCAN relaxation, 127 runs (161 atoms): 94 to 748 s each on 16 vCPUs (AMD EPYC, Intel Xeon).", "HSE06 single point, 4 runs (161 atoms): 388 to 964 s each on 16 vCPUs (AMD EPYC, Intel Xeon)."]}